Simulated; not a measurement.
{"formula": "Sr2ScGaO5", "space_group": "Cmc2_1", "property": "effective masses", "method": {"name": "r²SCAN without spin–orbit coupling or phonons, as the bare bands' conductivity masses, averaged over each edge's carriers at 300 K", "program": "The DFT code and BoltzTraP2 26.3.1", "known_error": "In our tests against HSE06 with spin–orbit coupling, r²SCAN's mean masses were 8% off for the electrons of 12 semiconductors and 13% off for the holes of nine, which were mostly too light."}, "notes": ["A carrier's mass is the harmonic mean over directions.", "The distance to the next band is the least at one k-point, among the states within 0.1 eV of the edge.", "The remaining notes are on the crystal's structure and ground state.", "The gap in r²SCAN is typically 20 to 30% too narrow, by our tests."], "caution": "The crystal's structure or ground state is in some doubt; see the notes after the results.", "structure": {"cell": {"a": 3.283, "b": 14.19, "c": 10.525}, "sites": [["Sr", "4a", 0, 0.1068, 0], ["Sr", "4a", 0, 0.1369, 0.364], ["Sc", "4a", 0, 0.2146, 0.6515], ["Ga", "4a", 0, 0.4498, 0.2341], ["O", "4a", 0, 0.0479, 0.6465], ["O", "4a", 0, 0.2863, 0.0243], ["O", "4a", 0, 0.3194, 0.2836], ["O", "4a", 0, 0.3522, 0.6749], ["O", "4a", 0, 0.496, 0.8897]], "relaxed_in": "r²SCAN", "starting_structure": "a calculated one from the Alexandria database"}, "values": {"electron_mass_mₑ": 0.45, "electron_masses_by_direction_mₑ": {"along a": 0.35, "along b": 0.51, "along c": 0.53}, "electron_density_of_states_mass_mₑ": 0.44, "effective_density_of_conduction_states_at_300_K_per_cm3": 7.4e+18, "conduction_bottom_at": "Γ", "distance_to_the_next_conduction_band_eV": 0.52, "hole_mass_mₑ": 2.9, "hole_masses_by_direction_mₑ": {"along c": 1.5, "along a": 4.2, "along b": 7.5}, "hole_density_of_states_mass_mₑ": 3.2, "effective_density_of_valence_states_at_300_K_per_cm3": 1.5e+20, "valence_top_at": "Γ", "distance_to_the_next_valence_band_eV": 0.07}, "ground_state": {"method": "r²SCAN", "program": "dft", "energy_above_hull_meV_per_atom": 64, "magnetic_order": "none"}, "notes_on_the_results": {"notes": ["The remaining notes are on the crystal's structure and ground state.", "The crystal lies 64 meV per atom above another structure of this formula, one from the Materials Project in space group Ima2."]}, "run_times": {"this_property": ["r²SCAN single point with band energies, 6 runs (18 atoms, 81 k-points): from 13 s (bands at 54 k-points) to 32 s (bands at 162 k-points) on 16 vCPUs (AMD EPYC), summing to 2.2 min.", "BoltzTraP2, band interpolation and Boltzmann transport (18 atoms, 7 bands, 404 irreducible k-points): 13 s on 4 vCPUs (AMD EPYC).", "Together these used 37 vCPU-minutes."]}}